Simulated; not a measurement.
{"material": "amorphous LaAlO₃", "defect": "Cl in place of O", "method": "These results are calculated by density functional theory, in the hybrid HSE06 unless a key names another functional. The film is modelled by 6 periodic cells, with no surface, which were chosen from 8 for a low energy and a wide gap. First the learned potential PET-MAD-S 1.6 quenched them from the melt at about 60 K/ps, with springs to keep hot anions from pairing. r²SCAN then aged each by keeping whichever of over 100 local disturbances lowered it, and r²SCAN+rVV10 relaxed it to zero stress. Plain r²SCAN then relaxed its atoms once more. Each site is a random O atom of a cell. The film only relaxes about the defect, and isn't melted or annealed with it, so an impurity that was there during growth may be bonded otherwise. Our plane-wave PAW DFT code relaxed each charge at fixed volume and spin, first in r²SCAN (500 eV) from distorted starts and from the neighbouring charges' structures, and then in HSE06 (450 eV) from the best of those, at the k-point (¼, ¼, ¼), with Γ too for the band edges. Spin–orbit coupling and zero-point motion are left out. Charged cells have Kumagai and Oba's correction, and vertical levels that of Gake et al., both in our own code, with the film's dielectric constants from perturbation theory in r²SCAN, at Γ in one to three of its cells.", "known_error": "In our tests, mostly on vacancies, H and main-group guests in oxides and nitrides, a site's thermodynamic level in HSE06 moved by 0.05 eV in VASP at the same structures (root mean square), by 0.2 in a cell four times as large, and by 0.2 with 60% more starts, which moved a mean of six sites by 0.1. Most hardly moved, and a few by 1 eV or more. Those starts moved HSE06's vertical levels by 0.4 eV, and formation energies in both HSE06 and r²SCAN by 0.2, apart from two sites in Si₃N₄. Where we compared them, HSE06's gaps of such cells lay from about 1.5 eV under measured ones (SiO₂ and AlN) to about 1 over (Nb₂O₅), so whether a level near an edge is in a real film's gap isn't settled.", "check_against_measurements": "In HSE06, eleven vertical levels in amorphous oxides were 0.9 eV from measured absorption, photoemission and detrapping energies (root mean square), which misses our bar of 0.6, though an absorption also has the attraction that these leave out. The error in a change was 1.2 eV, against 2.1 for predicting none. HSE06's thermodynamic levels in two silicate glasses failed against redox potentials in melts: under 80% of pairs were in order, and changes were worse than predicting none. A melt compensates each charge and these cells don't, and the errors follow the defect's charge, by about 1 eV for each unit.", "definitions": "A level is the Fermi level at which two relaxed charges are equal in energy, whatever barrier lies between them. A vertical level keeps the atoms of its first charge, and has no attraction between electron and hole. Each method's edges are its own highest filled and lowest empty levels of the same cell with nothing added. They can be tail states, and they and the film's own traps can lie on the miscoordinated atoms that a fast quench leaves. U is the level at which a charge gains an electron less that at which it loses one. It is given only at sites where every carrier is on or beside the defect, so its mean needn't be the difference of the mean levels. A carrier counts as spread if under about half of it lies in a sphere of 15 atoms' volume. So small a cell can't hold a shallow, hydrogen-like state. A state with no unpaired electron is spin-restricted. Each method has its own state of each charge, which is the lowest that it found, except that one with a spread carrier has to be 0.7 eV lower to count, and one with a carrier trapped elsewhere 0.5 eV. Charges that weren't tried can be lower, as the film itself can trap further carriers. A bond is any contact within 0.45 Å of the covalent radii's sum that no third atom bridges at over 80°. Formation energies have the Fermi level at the method's own valence edge, and exchange atoms with Cl₂ molecules and O₂ molecules. They leave out what the glass itself gained, where undoing the defect shows a gain. An atom's spin or share is that in its Voronoi cell.", "charges_tried": ["+1", "0", "−1"], "site": "2 of 6", "place_angstrom": [3.97, 3.02, 9.0], "bonds_of_the_O_that_was_there_in_r2scan": "Al at 1.76, La at 2.34, La at 2.52, La at 2.53 Å", "the_host_cells_atoms_by_number_of_bonds_in_r2scan": {"Al": {"4": 21}, "La": {"6": 4, "7": 9, "8": 5, "9": 3}, "O": {"3": 17, "4": 43, "5": 3}}, "structure_before_relaxing_made_from_the_r2scan_host": {"lattice_angstrom": [[11.411, -0.065, 0.473], [-0.072, 11.292, -0.058], [0.481, -0.054, 11.593]], "positions_angstrom": {"Al1": [11.92, 5.52, 1.99], "Al2": [7.65, 8.76, 8.84], "Al3": [3.62, 9.73, 10.02], "Al4": [2.26, 4.85, 5.57], "Al5": [9.8, 1.09, 1.59], "Al6": [4.79, 3.87, 7.69], "Al7": [2.15, 7.43, 3.64], "Al8": [1.24, 0.4, 2.74], "Al9": [10.94, 6.61, 10.83], "Al10": [7.54, 11.59, 9.66], "Al11": [1.24, 2.41, 1.08], "Al12": [5.51, 10.56, 7.52], "Al13": [8.91, 5.59, 6.35], "Al14": [5.72, 2.47, 2.83], "Al15": [5.04, 7.95, 3.65], "Al16": [11.21, 4.38, 7.81], "Al17": [11.03, 9.11, 3.89], "Al18": [5.98, 10.92, 4.45], "Al19": [9.51, 6.64, 3.52], "Al20": [9.07, 0.08, 4.43], "Al21": [2.03, 7.95, 8.75], "La22": [8.03, 2.12, 7.08], "La23": [11.22, 7.58, 7.05], "La24": [10.89, 3.4, 4.6], "La25": [10.33, 2.48, 10.2], "La26": [11.61, 0.79, 6.89], "La27": [2.59, 9.81, 5.88], "La28": [4.68, 11.22, 0.88], "La29": [6.4, 4.93, 4.74], "La30": [2.49, 4.85, 9.91], "La31": [4.94, 7.1, 7.62], "La32": [2.52, 1.21, 9.29], "La33": [8.25, 9.52, 1.08], "La34": [7.91, 5.55, 9.33], "La35": [8.18, 4.66, 1.39], "La36": [7.71, 8.44, 5.52], "La37": [4.89, 7.22, 0.02], "La38": [5.85, 3.12, 10.69], "La39": [0.9, 8.65, 0.45], "La40": [3.65, 1.87, 5.25], "La41": [10.57, 10.08, 9.61], "La42": [3.56, 4.71, 2.23], "O43": [9.11, 0.75, 8.87], "O44": [8.82, 0.12, 2.7], "O45": [9.65, 6.81, 5.29], "O46": [10.56, 2.89, 7.22], "O47": [4.68, 3.48, 3.88], "O48": [9.83, 9.89, 4.88], "O49": [9.22, 5.48, -0.69], "O50": [0.68, 5.33, 6.11], "O51": [7.92, 3.22, 9.22], "O52": [4.08, 0.08, 10.56], "O53": [10.43, 5.29, 2.9], "O54": [11.34, 1.49, 2.53], "O55": [7.36, 6.26, 6.75], "O56": [5.52, 7.23, 5.2], "O57": [8.68, 4.12, 5.49], "O58": [3.75, 9.01, 11.64], "O59": [9.81, 11.26, 0.18], "O60": [1.78, 3.25, 4.93], "O61": [10.53, 8.25, 11.41], "O62": [6.6, 7.56, 9.55], "O63": [9.93, 1.41, 5.13], "O64": [9.84, 5.5, 7.81], "O65": [6.07, 9.25, 0.84], "O66": [1.69, 0.32, 4.42], "O67": [11.75, 6.11, 0.35], "O68": [5.41, 0.83, 3.42], "O69": [0.8, 8.3, 4.4], "O70": [10.1, 8.11, 2.78], "O71": [1.58, 6.9, 2.04], "O72": [4.21, 9.69, 8.34], "O73": [3.37, 7.13, 9.54], "O74": [4.88, 10.88, 5.86], "O75": [2.4, 1.2, 1.7], "O76": [0.5, 7.11, 8.93], "O77": [2.4, 7.83, 7.04], "O78": [4.92, 2.62, 1.3], "O79": [9.18, 8.35, 8.1], "O80": [8.06, 9.93, 10.06], "O81": [2.54, 0.83, 6.97], "O82": [7.84, 6.34, 3.25], "O83": [6.92, 0.94, 11.19], "O84": [3.41, 8.65, 3.8], "O85": [6.45, 0.52, 8.38], "O86": [5.79, 3.03, 6.52], "O87": [11.96, 4.01, 9.31], "O88": [1.6, 2.62, 10.98], "O89": [6.64, 9.19, 7.42], "O90": [9.86, 2.6, 12.53], "O91": [7.56, -0.02, 5.32], "O92": [5.54, 5.1, 8.67], "O93": [6.94, 5.09, 11.51], "O94": [2.67, 5.9, 4.26], "O95": [6.22, 9.33, 3.75], "O96": [4.9, 6.7, 2.41], "O97": [0.39, 9.89, 7.0], "O98": [1.85, 9.47, 9.71], "O99": [3.58, 5.05, -0.03], "O100": [11.72, 0.84, 9.28], "O101": [1.25, 4.02, 1.84], "O102": [11.96, 10.05, 2.72], "O103": [3.56, 4.73, 6.75], "O104": [7.18, 3.36, 3.02], "Cl105": [3.97, 3.02, 9.0]}}, "gap_in_hse06_ev": 5.29, "gap_in_r2scan_ev": 4.23, "levels": [{"charges": "+1/0", "above_valence_edge_in_hse06_ev": 4.8, "below_conduction_edge_in_hse06_ev": 0.5, "above_valence_edge_in_r2scan_ev": 3.94, "notes_on_hse06": ["Here a carrier lies mainly on the film's atoms beyond the defect's first neighbours at charge 0, in a trap that the film has anyway or that the defect made."]}, {"charges": "0/−1", "above_valence_edge_in_hse06_ev": 4.8, "below_conduction_edge_in_hse06_ev": 0.5, "above_valence_edge_in_r2scan_ev": 4.07, "notes_on_hse06": ["Here a carrier lies mainly on the film's atoms beyond the defect's first neighbours at charge 0 and −1, in a trap that the film has anyway or that the defect made."]}], "states_in_hse06": [{"charge": "+1", "unpaired_electrons": 0, "lowest_of_the_charges_tried_at_fermi_levels": "below 4.80 eV", "formation_energy_in_hse06_ev": -0.33, "formation_energy_in_r2scan_ev": 0.55, "correction_included_in_hse06_ev": 0.13, "bonds_of_the_added_Cl": "La at 2.75, La at 2.81, La at 2.93, La at 2.96 Å", "other_minima": [{"uncorrected_energy_over_this_in_hse06_ev": 0.06, "unpaired_electrons": 0}], "unpaired_electrons_tried_in_either_method": [0], "starts": {"HSE06": 2, "r²SCAN": 10}, "largest_force_ev_per_angstrom": 0.024, "relaxed_positions_of_atoms_that_moved_over_0.15_angstrom": {"Al2": [7.51, 8.9, 8.86], "Al3": [3.62, 9.34, 9.96], "Al4": [2.19, 4.99, 5.57], "Al6": [6.13, 4.39, 7.75], "Al10": [7.44, 11.8, 9.66], "Al13": [8.8, 5.47, 6.43], "Al21": [1.78, 8.4, 8.43], "La25": [10.69, 2.56, 10.26], "La27": [2.64, 9.95, 5.74], "La29": [6.47, 4.95, 4.5], "La30": [2.75, 5.2, 9.66], "La31": [4.6, 7.12, 7.33], "La32": [2.4, 0.69, 9.39], "La33": [8.31, 9.37, 1.34], "La34": [8.07, 5.85, 9.52], "La35": [8.39, 4.55, 1.39], "La36": [7.71, 8.63, 5.64], "La37": [5.04, 7.27, 0.22], "La38": [5.87, 3.36, 10.93], "La40": [3.81, 2.44, 5.91], "La41": [10.46, 9.96, 9.79], "O43": [8.94, 1.3, 9.07], "O45": [9.33, 6.8, 5.36], "O46": [10.68, 2.88, 7.32], "O48": [9.92, 9.94, 5.07], "O49": [9.42, 5.29, -0.76], "O50": [0.53, 5.39, 5.98], "O51": [7.33, 3.69, 8.83], "O52": [4.21, -0.3, 10.45], "O55": [7.15, 5.75, 6.97], "O56": [5.7, 7.22, 5.2], "O57": [8.81, 4.09, 5.4], "O58": [3.73, 8.79, 11.69], "O59": [9.86, 10.99, 0.33], "O61": [10.39, 8.07, 11.45], "O62": [6.72, 7.7, 9.81], "O66": [1.44, 0.18, 4.45], "O68": [5.54, 0.76, 3.24], "O70": [9.92, 8.18, 2.96], "O72": [3.91, 9.8, 8.12], "O73": [3.22, 7.59, 9.35], "O74": [4.86, 11.03, 5.82], "O75": [2.35, 1.04, 1.62], "O76": [0.43, 7.28, 8.85], "O77": [2.36, 7.8, 6.82], "O78": [4.69, 2.69, 1.37], "O79": [8.97, 8.38, 8.01], "O80": [8.04, 10.16, 9.93], "O82": [7.91, 6.2, 3.03], "O83": [6.73, 1.14, 11.13], "O86": [6.05, 3.29, 6.41], "O87": [12.17, 4.23, 9.26], "O88": [1.46, 2.26, 10.92], "O89": [6.41, 9.16, 7.48], "O90": [9.93, 2.45, 12.49], "O92": [5.17, 5.4, 8.82], "O93": [7.13, 5.19, 11.57], "O96": [4.98, 6.63, 2.54], "O97": [0.66, 9.64, 7.37], "O98": [1.75, 9.6, 9.85], "O100": [11.59, 0.66, 9.3], "O101": [1.26, 3.96, 1.7], "O103": [3.47, 4.87, 6.73], "O104": [7.09, 3.36, 2.83], "Cl105": [4.14, 2.73, 8.81]}}, {"charge": "0", "unpaired_electrons": 1, "carriers": "some trapped elsewhere in the film", "lowest_of_the_charges_tried_at_fermi_levels": "above 4.80 eV and below 4.80 eV", "formation_energy_in_hse06_ev": 4.47, "formation_energy_in_r2scan_ev": 4.49, "bonds_of_the_added_Cl": "La at 2.75, La at 2.81, La at 2.93, La at 2.97 Å", "atoms_with_most_spin": [{"atom": "La26", "spin": 0.22, "from_the_added_atom_angstrom": 5.0, "bonds": "O at 2.36, O at 2.37, O at 2.39, O at 2.46, O at 2.48, O at 2.76 Å"}, {"atom": "La41", "spin": 0.16, "from_the_added_atom_angstrom": 6.4, "bonds": "O at 2.28, O at 2.40, O at 2.43, O at 2.57, O at 2.65, O at 2.82, O at 2.93, O at 3.05 Å"}, {"atom": "La22", "spin": 0.12, "from_the_added_atom_angstrom": 4.4, "bonds": "O at 2.39, O at 2.55, O at 2.56, O at 2.57, O at 2.57, O at 2.68, O at 2.79, O at 2.86 Å"}], "other_minima": [{"uncorrected_energy_over_this_in_hse06_ev": 0.35, "unpaired_electrons": 1}], "unpaired_electrons_tried_in_either_method": [1], "starts": {"HSE06": 4, "r²SCAN": 21}, "largest_force_ev_per_angstrom": 0.011, "relaxed_positions_of_atoms_that_moved_over_0.15_angstrom": {"Al2": [7.48, 8.89, 8.88], "Al3": [3.63, 9.34, 9.97], "Al4": [2.17, 4.97, 5.58], "Al6": [6.14, 4.34, 7.74], "Al10": [7.39, 11.79, 9.76], "Al13": [8.8, 5.47, 6.4], "Al21": [1.8, 8.37, 8.42], "La22": [8.19, 2.0, 7.13], "La25": [10.7, 2.57, 10.28], "La27": [2.65, 9.94, 5.76], "La29": [6.48, 4.93, 4.51], "La30": [2.74, 5.19, 9.6], "La31": [4.67, 7.13, 7.37], "La32": [2.39, 0.66, 9.36], "La33": [8.33, 9.4, 1.25], "La34": [8.05, 5.88, 9.48], "La35": [8.38, 4.57, 1.37], "La36": [7.75, 8.73, 5.65], "La37": [5.02, 7.26, 0.23], "La38": [5.86, 3.37, 10.94], "La40": [3.81, 2.42, 5.91], "La41": [10.38, 10.08, 9.66], "O43": [8.89, 1.38, 9.33], "O45": [9.32, 6.84, 5.35], "O49": [9.4, 5.29, -0.79], "O50": [0.51, 5.37, 5.97], "O51": [7.33, 3.68, 8.85], "O52": [4.21, -0.31, 10.45], "O55": [7.15, 5.71, 6.97], "O56": [5.72, 7.21, 5.21], "O57": [8.83, 4.13, 5.34], "O58": [3.72, 8.8, 11.7], "O59": [9.85, 11.05, 0.28], "O61": [10.39, 8.07, 11.39], "O62": [6.58, 7.69, 9.75], "O66": [1.47, 0.12, 4.42], "O68": [5.49, 0.77, 3.24], "O70": [9.95, 8.15, 2.89], "O72": [3.94, 9.79, 8.13], "O73": [3.24, 7.58, 9.37], "O74": [4.88, 11.06, 5.84], "O75": [2.37, 1.02, 1.62], "O77": [2.41, 7.77, 6.83], "O78": [4.63, 2.74, 1.38], "O79": [8.93, 8.22, 8.12], "O80": [7.98, 10.13, 9.99], "O82": [7.9, 6.19, 3.02], "O83": [6.65, 1.11, 11.22], "O86": [6.06, 3.23, 6.4], "O87": [12.17, 4.2, 9.22], "O88": [1.49, 2.25, 10.92], "O89": [6.43, 9.19, 7.47], "O90": [9.96, 2.5, 12.53], "O92": [5.18, 5.36, 8.8], "O93": [7.11, 5.22, 11.55], "O96": [4.97, 6.62, 2.55], "O97": [0.71, 9.59, 7.37], "O98": [1.77, 9.59, 9.83], "O100": [11.6, 0.71, 9.25], "O101": [1.24, 3.95, 1.7], "O103": [3.44, 4.83, 6.74], "O104": [7.05, 3.37, 2.78], "Cl105": [4.15, 2.69, 8.81]}}, {"charge": "−1", "unpaired_electrons": 0, "carriers": "some trapped elsewhere in the film", "lowest_of_the_charges_tried_at_fermi_levels": "above 4.80 eV", "formation_energy_in_hse06_ev": 9.26, "formation_energy_in_r2scan_ev": 8.56, "correction_included_in_hse06_ev": 0.08, "bonds_of_the_added_Cl": "Al at 2.21, La at 2.73, La at 2.97, La at 3.02 Å", "shortest_new_or_shortened_unbridged_contacts_between_the_films_cations": ["Al8–La28 at 3.48 Å"], "trapped_pairs": [{"what": "a pair of electrons", "mainly_on": [{"atom": "Al8", "share": 0.45, "from_the_added_atom_angstrom": 6.1, "bonds": "O at 1.80, O at 1.82, O at 1.82, La at 3.48 Å"}, {"atom": "La28", "share": 0.13, "from_the_added_atom_angstrom": 4.9, "bonds": "O at 2.30, O at 2.39, O at 2.40, O at 2.65, O at 2.78, O at 2.78, Al at 3.48 Å"}]}], "other_minima": [{"uncorrected_energy_over_this_in_hse06_ev": 0.18, "unpaired_electrons": 2}], "unpaired_electrons_tried_in_either_method": [0, 2], "starts": {"HSE06": 3, "r²SCAN": 35}, "largest_force_ev_per_angstrom": 0.022, "relaxed_positions_of_atoms_that_moved_over_0.15_angstrom": {"Al1": [11.87, 5.91, 1.96], "Al3": [3.8, 9.61, 10.03], "Al5": [9.08, 1.53, 1.36], "Al6": [5.09, 4.03, 7.47], "Al8": [1.82, 0.31, 2.69], "Al9": [10.9, 7.11, 10.93], "Al11": [0.62, 2.72, 1.02], "Al16": [11.23, 4.41, 7.98], "La24": [10.95, 3.27, 4.35], "La25": [10.21, 2.36, 10.06], "La26": [11.8, 0.93, 6.85], "La28": [4.73, 11.02, 0.94], "La30": [2.3, 4.88, 10.33], "La32": [2.32, 0.82, 9.54], "La33": [8.34, 9.74, 1.03], "La35": [8.33, 4.83, 1.4], "La37": [5.1, 7.12, 0.18], "La38": [6.35, 3.01, 10.98], "La39": [1.09, 9.04, 0.62], "La41": [10.46, 10.07, 9.41], "La42": [3.42, 4.6, 2.21], "O44": [8.6, 0.39, 2.64], "O46": [10.6, 2.86, 7.47], "O48": [9.57, 9.83, 4.69], "O49": [9.03, 6.2, -0.51], "O50": [0.92, 5.4, 6.55], "O52": [4.19, -0.05, 10.58], "O54": [10.32, 2.66, 1.98], "O55": [7.42, 6.14, 6.64], "O57": [8.85, 4.05, 5.37], "O58": [3.96, 8.83, 11.58], "O59": [9.46, 11.68, 0.03], "O60": [1.72, 3.18, 5.2], "O61": [10.71, 8.78, 11.49], "O65": [6.21, 9.14, 0.95], "O66": [2.07, 0.3, 4.49], "O67": [11.72, 6.54, 0.34], "O70": [10.28, 8.1, 2.72], "O71": [1.66, 7.13, 2.03], "O73": [3.19, 6.92, 9.45], "O75": [1.29, 2.01, 2.46], "O76": [0.29, 7.51, 8.92], "O78": [4.79, 2.49, 1.34], "O81": [2.62, 0.82, 7.17], "O82": [7.9, 6.45, 3.33], "O83": [6.94, 0.74, 11.21], "O84": [3.41, 8.54, 3.96], "O86": [6.01, 3.06, 6.41], "O87": [11.73, 4.21, 9.62], "O88": [1.48, 2.42, 10.96], "O90": [8.71, 2.71, 11.98], "O91": [7.55, 0.14, 5.31], "O92": [5.67, 5.15, 8.6], "O94": [2.34, 5.78, 4.21], "O96": [4.91, 6.57, 2.58], "O97": [0.31, 9.97, 6.86], "O98": [2.01, 9.5, 9.76], "O99": [3.71, 5.13, 0.06], "O101": [1.2, 4.42, 1.21], "O102": [11.77, 10.38, 2.87], "O103": [3.8, 4.73, 6.55], "O104": [7.08, 3.47, 2.9], "Cl105": [4.11, 2.83, 9.05]}}]}